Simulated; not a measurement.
{"formula": "Mn2VSbO6", "space_group": "P2_1/c", "property": "electronic permittivity and Born charges", "method": {"name": "HSE06 perturbation theory, with the ions held, on the structure from r²SCAN+U (U = 1.7 eV on Mn and 1 eV on V), in its magnetic order", "program": "dft", "known_error": "In our tests of HSE06 on 15 magnetic insulators, beside four in which it gave no value or didn't finish, the electronic permittivity was typically 6% from the measured one, and no crystal's mean error was much over 10%, except in two compounds of Eu, whose values were 20 and 51% too high."}, "notes": ["The indices and the reflectance, at normal incidence, hold well below the gap and above the vibrations, and the polarisability is by Clausius and Mossotti's relation. A single permittivity is a mean over directions, and the single index and the reflectance follow from the mean electronic permittivity. The principal indices are listed lowest first, and the birefringence is their spread.", "Tensors have x along a and y in the plane of a and b, and a Born tensor is that of the atom at its site's listed position, with a row for each direction of the field. An element's sites are numbered in the structure's order.", "The structure's stability wasn't tested in HSE06.", "The values leave out spin–orbit coupling.", "The remaining notes are on the crystal's structure and ground state.", "In our tests on oxides, the gap in r²SCAN with a U missed measured ones by 0.5 eV on average, and was about as often too wide as too narrow.", "r²SCAN+U can choose the wrong magnetic order, or give one to a crystal that really has none."], "caution": "Some of these results are doubtful; see the notes after them.", "values": {"electronic_permittivity": 4.48, "refractive_index": 2.12, "principal_refractive_indices": [2.085, 2.13, 2.132], "birefringence": 0.047, "reflectance_below_the_gap": 0.128, "electronic_polarisability_Å3_per_formula_unit": 13.9, "electronic_permittivity_tensor": [[4.53, 0, -0.06], [0, 4.54, 0], [-0.06, 0, 4.37]], "born_charges_e": [{"site": "Mn", "mean": 2.45, "tensor": [[2.48, 0.12, -0.02], [0.16, 2.47, -0.03], [-0.04, 0.05, 2.38]]}, {"site": "V", "mean": 3.79, "tensor": [[3.9, 0.37, -0.7], [-0.15, 4.18, 0.23], [-0.02, 0.33, 3.3]]}, {"site": "Sb", "mean": 5.09, "tensor": [[5.18, 0.34, 0.42], [-0.21, 5.17, -0.12], [-0.26, -0.17, 4.94]]}, {"site": "O1", "mean": -2.36, "tensor": [[-2.45, 0.64, 0.14], [0.67, -2.78, -0.15], [0.13, -0.14, -1.85]]}, {"site": "O2", "mean": -2.34, "tensor": [[-2.59, -0.61, 0.07], [-0.65, -2.6, -0.01], [0.07, -0.05, -1.81]]}, {"site": "O3", "mean": -2.2, "tensor": [[-1.97, 0.14, -0.06], [0.25, -1.77, 0], [-0.03, 0.03, -2.84]]}]}, "structure": {"cell": {"a": 5.228, "b": 5.379, "c": 9.242, "beta": 123.56}, "sites": [["Mn", "4e", 0.2328, 0.0488, 0.7454], ["V", "2a", 0, 0, 0], ["Sb", "2d", 0.5, 0, 0.5], ["O", "4e", 0.1294, 0.1905, 0.4413], ["O", "4e", 0.2426, 0.6954, 0.4304], ["O", "4e", 0.3784, 0.06, 0.2567]], "relaxed_in": "r²SCAN+U (U = 1.7 eV on Mn and 1 eV on V)", "starting_structure": "a calculated one from the Open Quantum Materials Database"}, "ground_state": {"method": "r²SCAN+U", "program": "dft", "energy_above_hull_meV_per_atom": 35, "magnetic_order": "antiferromagnetic"}, "notes_on_the_results": {"notes": ["The field's k-mesh was a little too coarse. So HSE06's response is corrected by half of the change that PBEsol+U shows from that mesh to a converged one, since HSE06's electronic permittivity changed by about that share in our tests. Uncorrected, the mean electronic permittivity is 4.45."]}, "run_times": {"this_property": ["HSE06 single point (40 atoms, 12 k-points, spin-polarised): 11 min on 16 vCPUs (AMD EPYC).", "HSE06 DFPT permittivity and Born charges with their ground state (40 atoms, 12 k-points, spin-polarised): 50 min on 32 vCPUs (AMD EPYC).", "PBEsol+U single point, 2 runs (40 atoms, 24 k-points, spin-polarised): 40 to 74 s each on 4 vCPUs.", "PBEsol+U single point (40 atoms, 96 k-points, spin-polarised): 29 s on 16 vCPUs (AMD EPYC).", "PBEsol+U search for the lowest filling of the orbitals (40 atoms, 9 k-points, spin-polarised, light settings): 10 min on 4 vCPUs (Intel Xeon).", "PBEsol+U single point with band energies, 3 runs (40 atoms, 96 k-points, spin-polarised): from 28 s (bands at 9 k-points) to 49 s (bands at 72 k-points) on 16 vCPUs (AMD EPYC), summing to 2.0 min.", "PBEsol+U DFPT permittivity and Born charges with their ground state, 2 runs (40 atoms, spin-polarised): 5.1 min (12 k-points) and 13 min (36 k-points, 96-point k-mesh for the field's response in a reduced basis) on 16 vCPUs (AMD EPYC).", "Together these used 36 vCPU-hours."]}}